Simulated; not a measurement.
{"formula": "CuScO2", "space_group": "P6_3/mmc", "property": "point defect", "of": {"defect": "interstitial H"}, "method": {"name": "r²SCAN supercell at one k-point, searched from several starting structures in PBEsol, corrected for its size, and set against HSE06's band edges", "program": "VASP 6.6.1, with our DFT code for the band edges and the permittivity, and pydefect 0.10.1 for the correction", "known_error": "Hydrogen's levels were 0.07 eV from measured ones on average in eight semiconductors, though in wide gaps it came out deep where a shallow state is also seen; formation energies were 0.5 eV off for Schottky and Frenkel pairs, nearly all in halides, and a like calculation of neutral oxygen vacancies was 0.8 eV off."}, "notes": ["Charges from +1 to −1 were calculated, in a supercell of 72 atoms whose images lie 9.6 Å apart. There, at one mean-value k-point, away from Γ, VASP relaxed eleven defect structures with PBEsol, and then, with r²SCAN, the best at each charge that the defect held. A relaxation stops, often at its first step in the second functional, once it is predicted to gain under 4 meV more in the first or 8 meV in the second, and that gain is counted. One that runs out of steps may have up to 50 meV left. The size correction (after Kumagai and Oba) uses a static permittivity of 8.0 to 14.7 by axis.", "H₂ and O₂ are taken as no richer than at 1000 K and 1 bar, and all else is at 0 K. Steam and hydrogen's other gaseous compounds are counted only as solids at 0 K, so in a crystal that hydrogen reduces easily the true formation energy is higher.", "Only its likeliest places were calculated, so a lower one may have been missed. Only the nearest neighbours are listed, so longer bonds may be left out. HSE06 often makes so wide a gap too narrow, by a few tenths of an eV or, in the widest, by over 2 eV, so levels may lie further from one edge or both than is given, and one just inside the true gap may be missed. The edges' error also passes into the formation energies of charged states, and of those with a shallow or localised carrier.", "The remaining notes are on the crystal's structure and ground state.", "r²SCAN binds monovalent Cu in oxides too weakly against divalent Cu and the metal, by about 0.1 eV for each Cu atom in our test against measurement. So it makes Cu₂O unstable against CuO and Cu, though the real one is stable.", "r²SCAN puts Cu's and Ag's filled d levels too high, so such a compound's gap is typically 0.8 to 1.5 eV too narrow, and can close."], "caution": "Some of these results are doubtful; see the notes after them.", "values": {"host_band_gap_eV": 3.67, "stable_charges": [1, 0, -1], "transition_levels": [{"charges": "+1/0", "above_valence_band_eV": 1.24, "below_conduction_band_eV": 2.43}, {"charges": "0/-1", "above_valence_band_eV": 2.08, "below_conduction_band_eV": 1.59}], "formation_energy_with_fermi_level_at_valence_band_top_eV": {"+1": 0.43, "0": 1.67, "-1": 3.75}, "formation_energy_with_fermi_level_in_mid_gap_eV": 1.67, "growth_for_these_energies": {"favours_the_defect": "most", "chemical_potentials_from_elements_at_0_K_eV": {"H": -0.85}, "in_equilibrium_with": ["the phases into which the crystal would decompose, in its place", "elemental Cu", "solid ScO(OH) from the Materials Project"]}, "unpaired_electrons": {"+1": 0, "0": 1, "-1": 0}, "capture_of_a_carrier": {"charge_before": -1, "captures": "hole", "zero_phonon_line_eV": 2.08, "relaxation_energy_eV": 0.44, "mean_phonon_energy_meV": 70, "huang_rhys_factor": null, "classical_barrier_to_nonradiative_capture_eV": 1.55, "emission_peak_if_radiative_eV": 1.64, "emission_width_at_300_K_eV": 0.44}}, "structure": {"cell": {"a": 3.216, "c": 11.351}, "sites": [["Cu", "2c", "1/3", "2/3", 0.25], ["Sc", "2a", 0, 0, 0], ["O", "4f", "1/3", "2/3", 0.0895]], "relaxed_in": "r²SCAN", "starting_structure": "a measured one from the Crystallography Open Database"}, "ground_state": {"method": "r²SCAN", "program": "our DFT code", "energy_above_hull_meV_per_atom": 12, "magnetic_order": "none"}, "notes_on_the_results": {"notes": ["Aligned by the mean electrostatic potential, HSE06's valence-band top lies 0.69 eV below r²SCAN's, and its conduction-band bottom 0.36 eV above r²SCAN's, whose gap is 2.62 eV with the supercell's settings. Unless it is said below, a deep level stays put while those edges move, so its depth changes by that edge's shift.", "At a charge of +1, it has 1 O at 0.99 Å. At a charge of 0, with one unpaired electron and 66% of the atoms' spin on three Cu, it has 3 Cu at 1.73 Å. At a charge of −1, it has 3 Cu at 1.74 Å and 1 Sc at 2.28 Å.", "These energies put the crystal 12 meV per atom above its competing phases of other formulas, which is within the functional's error, so it is taken as level with them, which narrows the chemical potentials' range or fixes them. From H₂ gas at 1000 K and 1 bar, whatever else that would form, H⁺ costs 0.29 eV with the Fermi level at the valence-band top.", "At a charge of −1 the defect can capture a hole from the valence-band top, which frees 2.08 eV. The atoms then move, by 3.0 amu^½ Å in mass-weighted distance, and give 0.44 eV to phonons, so the emission peaks at 1.64 eV. Of that relaxation, 0.19 eV is the correction for the cell's size, mostly for the ions' polarisation beyond it. The motion and its forces are only those within the cell. By the forces that set off that motion, the phonons' mean energy is 70 meV, and so the Huang–Rhys factor is 6.2. That makes the band 0.41 eV wide at half its height in the cold, and 0.44 eV at 300 K. The two states' parabolas cross 1.6 eV up, which is the classical barrier to capture without light. Any error in HSE06's gap passes into these energies. Stiff modes rule the phonons' mean energy, and far softer ones the atoms' motion, so that Huang–Rhys factor can't be trusted. In our tests in GaN, this method's emission peaks were 0.15 to 0.9 eV too low."]}, "run_times": {"this_property": ["Our DFT code, r²SCAN single point (8 atoms, 98 k-points): 5 s on 4 vCPUs (AMD EPYC).", "Our DFT code, HSE06 single point with band energies (8 atoms, 98 k-points, bands at 4 k-points): 30 s on 16 vCPUs (AMD EPYC).", "Our DFT code, r²SCAN single point with band energies (8 atoms, 243 k-points, bands at 4 k-points): 5 s on 4 vCPUs (AMD EPYC).", "Our DFT code, r²SCAN DFPT Γ-point phonons, permittivity and Born charges with their ground state (8 atoms, 243 k-points, further k-points of its own for the field's response): 18 s on 16 vCPUs (AMD EPYC).", "pydefect, finite-size charge corrections, 12 runs: 2 to 4 s each on 4 vCPUs (AMD EPYC), summing to 33 s.", "Its runs, timed or not, include those on the perfect crystal, and any on an element, but not those behind its hull of competing phases."]}}